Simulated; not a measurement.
{"reaction": "[Pb(H₂O)₆]²⁺ + C₂H₃N₃ ⇌ [Pb(C₂H₃N₃)(H₂O)₅]²⁺ + H₂O", "what": "Binding of C₂H₃N₃, to give Pb(II) with 1 × 1,2,4-triazole, at a net charge of +2", "ligand": {"name": "1,2,4-triazole", "as_a_neutral_molecule": "C₂H₃N₃", "SMILES_without_its_movable_protons,_and_with_its_donors_numbered": "c1[n:3]c[n-:1][n:2]1"}, "about": "An equilibrium in water at 25 °C and infinite dilution, of the sort that decides what wet etches, cleans and polishes dissolve and keep in solution. A complex here has one central atom, and is given in its lowest form found, with whatever number of bound waters that has. Ions and ligands are crossed to fill series, so many of these species would really precipitate, polymerise or react further, or form too slowly to be seen, and none of that is considered.", "series": ["Binding of C₂H₃N₃, to give M(II) with 1 × 1,2,4-triazole, at a net charge of +2", "Binding of L, with a charge of 0, to give Pb(II) with 1 × L, at a net charge of +2", "Binding of C₂H₃N₃, to give Pb(II) with n × 1,2,4-triazole, at a net charge of +2"], "method": {"solvent": "There are two models of the water, both inside a continuum. The fuller one gives each solute 12 explicit outer waters, beyond any that are bound to its centre. The other has no outer waters. The continuum has no hydrogen bonds, and hydrates small or highly charged ions too weakly, so without outer waters a reaction that neutralises charge is often too favourable by many powers of ten.", "structures": "The learned potential OrbMol-v2, with a cheap continuum and corrections from DFT, searched the number of bound waters, the donors, the protons' places, the shape and the conformation. The lowest forms were then relaxed in B3LYP-D4 by PySCF, in C-PCM water with SMD's radii, with def2-SVP on H to F, def2-TZVP on heavier atoms (less the main groups' f functions), and diffuse functions on N, chalcogens and halogens. They were ranked by their free energy in ωB97M-V, the main method, less 8 kJ/mol for each bound water, which is our estimate of its gain from outer waters. The lowest was given outer waters, as were any close second and any likely form with one or two more bound waters, which may last only among outer ones. The lowest of those was then taken, by that method and the potential's vibrations, or by DFT's own where those were in doubt. It's used in every method. The model with no outer waters uses the form from which that cluster was begun, which needn't be its own lowest. Except under its clusters, a species is described below as it is with no outer waters.", "outer_waters": "The learned potential searched about 250 arrangements of the outer waters on that form, and B3LYP-D4 relaxed the whole of the likeliest cluster in which the solute keeps its protons and ligands. Its vibrations are from one-sided differences of DFT's forces, less the potential's estimate of their anharmonic error. A solute X has the chemical potential of X(H₂O)₁₂, less that of (H₂O)₁₂ at a twelfth of the liquid's concentration. One minimum so stands for the liquid's many arrangements. Bound waters may come off as it relaxes, which leaves more than 12 outer ones, and those further ones are subtracted at water's own chemical potential. The solute's conformation isn't searched again among the waters, so it may keep an inner hydrogen bond that they would really open. A free ligand, or an ion with only water's ligands, usually has the mean of two or three independent searches. Any CCSD(T) value with outer waters is ωB97M-V's, plus what CCSD(T) changes in the reaction without them, in which each proton is for this counted as H₃O⁺ less H₂O. There is none if a species has another form among the waters.", "free_energies": "All methods share the terms for nuclear motion: a rigid rotor with B3LYP-D4's unscaled harmonic vibrations, from differences of its forces, with Grimme's free-rotor entropy for modes under about 100 cm⁻¹. Small imaginary wavenumbers, which waters' nearly free turns often give, count as real. The terms include the spin's multiplicity and the symmetry number, which for a complex and its clusters is that of its donors on the nearest ideal polyhedron, halved if it's chiral and its ligand isn't. A linear complex has the whole molecule's, if that is larger. Other forms, conformers and orbital degeneracy aren't counted. Solutes are at 1 mol/L, and water is the pure liquid.", "energies": "Final energies are single points by PySCF, in the def2-TZVPD basis with density fitting, in SMD's continuum of water at 25 °C, with SMD18's radii for Br and I and at least 2 Å for each metal. Elements past Kr have def2's scalar-relativistic core potentials, and there is no other relativity, no spin–orbit coupling and no counterpoise correction. The second continuum is C-PCM, with 1.2 times the van der Waals radii (1.32 Å for H, and at least 2.4 Å for metals) and no surface tensions. The values in a vacuum are on the same structures. There most ions with two or more negative charges don't bind their last electrons, which only the basis holds in. CCSD(T) is a composite estimate of its basis limit in a vacuum, with ωB97M-V's solvation energy added: Hartree–Fock in quadruple zeta, MP2's correlation extrapolated from triple and quadruple zeta (both by PySCF), and Psi4's DLPNO-CCSD(T) less its local MP2 in triple zeta, with its normal cut-offs, but for a tight one on pairs and looser ones on triples. The bases are jun-cc-pV(n+d)Z for H, B to F and Al to Cl, cc-pwCVnZ for the d block, and aug-cc-pwCVnZ less its highest diffuse shell for the heavier p block, with core potentials from Cu on. The d block's outer cores and the heavier p block's d shells are correlated, and other cores are frozen. On 14 small reactions of ours, the local approximation was 0.014 eV (0.6% of their mean size) from canonical CCSD(T) on average, and at most 0.04 eV (3%), and bound every complex a little too weakly.", "water": "With outer waters, a water molecule's chemical potential is the step from (H₂O)₁₂ to (H₂O)₁₃, by the means of about 16 searches of each. Without them, it's that of one molecule in the continuum, at 55.34 mol/L.", "properties": "Charges, spins and Wiberg's bond orders are of ωB97M-V's orbitals in SMD, in intrinsic atomic orbitals that are built on the free atoms' Hartree–Fock orbitals. The frontier levels are that calculation's too, where the lowest empty one is often a diffuse state, and the dipole is about the centre of mass.", "tests": "Of 464 species that were searched again with twice the starts, 13 came out over 14 kJ/mol lower with outer waters, which is 2.5 powers of ten in a constant, and 13 as much higher. The largest fall was 25 kJ/mol. Of 925 searches of outer waters on ions that had several, 1 ended over 25 kJ/mol above their middle one, or the lower of two. Such a stray is left out, but wouldn't be noticed in a complex with a ligand, which nearly always has only one. In 189 reactions with no outer waters, ωB97M-V/def2-QZVPPD was 2.9 kJ/mol from the main method on average (4.2% of their free energies' mean size). In 189 reactions with no outer waters, ωB97M-V by Psi4 was 0.9 kJ/mol from the main method on average (1.3% of their free energies' mean size).", "runs": "The runs below include those on rival forms, whose warnings needn't apply to the forms that are used."}, "results": [{"model": "with 12 outer waters", "equation": "[Pb(H₂O)₆]²⁺ + C₂H₃N₃ ⇌ [Pb(C₂H₃N₃)(H₂O)₅]²⁺ + H₂O", "known_error": "Against 553 binding constants that were measured, or follow from measured constants, ωB97M-V's values with 12 outer waters were 2.5 powers of ten off on average (50% of their mean size), with a mean error of +1.8. The other methods' average misses were: PBE0-D3(BJ) 3.3, r²SCAN-D4 2.9, CCSD(T) 2.5 (on 131). Between like-charged cases that differ only in the ion or the ligand, the 2741 changes were off by 67% of their measured mean size, and 92% of the 1754 of a power of ten or more had the right sign. Within one oxidation state, the 2708 changes were off by 67% of their measured mean size, and 92% of the 1736 of a power of ten or more had the right sign. The check of ωB97M-V, whose marks were 2 powers of ten, 50% and 85%, was missed. For the 270 with a ligand that we class, like this one, as binding by one donor, the mean error was +0.3, with a standard deviation of 1.9. For the 78 with this case's charges, the mean error was +2.4, with a standard deviation of 1.8. For the 24 with this ion, the mean error was +0.6, with a standard deviation of 2.6. Too few have this ligand to give an error for those.", "scatter": "Independent searches of one solute's outer waters scatter by about 6 kJ/mol, which here is a standard deviation of about 1.4 in the value.", "log₁₀ K of binding": {"ωB97M-V": 2.9, "PBE0-D3(BJ)": 0.5, "r²SCAN-D4": 1.5}, "agreement": "The 3 methods agree in sign, and span 2.4, or 83% of ωB97M-V's value. They share the structures and the model of the water, whose errors aren't in that spread."}, {"model": "with no outer waters", "equation": "[Pb(H₂O)₆]²⁺ + C₂H₃N₃ ⇌ [Pb(C₂H₃N₃)(H₂O)₅]²⁺ + H₂O", "known_error": "Against 553 binding constants that were measured, or follow from measured constants, ωB97M-V's values with no outer waters were 9.3 powers of ten off on average (185% of their mean size), with a mean error of +9.3. The other methods' average misses were: PBE0-D3(BJ) 10.0, r²SCAN-D4 10.1, LC-ωPBE-D3(BJ) 10.4, CCSD(T) 9.1 (on 188). Between like-charged cases that differ only in the ion or the ligand, the 2741 changes were off by 121% of their measured mean size, and 93% of the 1754 of a power of ten or more had the right sign. Within one oxidation state, the 2708 changes were off by 120% of their measured mean size, and 93% of the 1736 of a power of ten or more had the right sign. The check of ωB97M-V, whose marks were 2 powers of ten, 50% and 85%, was missed. For the 270 with a ligand that we class, like this one, as binding by one donor, the mean error was +6.9, with a standard deviation of 5.1. For the 78 with this case's charges, the mean error was +4.3, with a standard deviation of 3.5. For the 24 with this ion, the mean error was +7.2, with a standard deviation of 5.2. Too few have this ligand to give an error for those.", "log₁₀ K of binding": {"ωB97M-V": -1.2, "PBE0-D3(BJ)": -0.9, "r²SCAN-D4": -1.5, "LC-ωPBE-D3(BJ)": -0.4, "CCSD(T)": -0.9}, "agreement": "The 5 methods agree in sign, and span 1.1, or 92% of ωB97M-V's value. They share the structures and the model of the water, whose errors aren't in that spread.", "in_another_continuum": {"ωB97M-V in C-PCM": 2.5}}], "free_energy's_parts_kJ_per_mol": {"ωB97M-V energy in a vacuum": -119.6, "ωB97M-V SMD solvation": 105.4, "B3LYP-D4 nuclear motion, with spin and symmetry": 21.2, "total with no outer waters": 7.0, "ωB97M-V change to the model with outer waters": -23.7, "total with 12 outer waters": -16.7}, "second_search": {"about": "The species were searched again, with twice the starts and other random numbers, and their outer waters once more. The record's other values are the first search's.", "equation": "[Pb(H₂O)₇]²⁺ + C₂H₃N₃ ⇌ [Pb(C₂H₃N₃)(H₂O)₃]²⁺ + 4 H₂O", "ωB97M-V's log₁₀ K of binding": {"with 12 outer waters": 0.3, "with no outer waters": 3.2}, "ωB97M-V_free_energy_above_the_first_search's_form_with_no_outer_waters_kJ_per_mol": {"[Pb(H₂O)₆]²⁺": 13.6, "C₂H₃N₃": 0.0, "[Pb(C₂H₃N₃)(H₂O)₅]²⁺": -11.8}}, "species": [{"species": "[Pb(H₂O)₆]²⁺", "spin": "singlet", "coordination_number": 6, "shape": "distorted pentagonal pyramidal", "bonds_to_the_centre": [{"donor": "H₂O", "B3LYP-D4_lengths_Å": [2.496, 2.624, 2.641, 2.651, 2.682, 2.748], "ωB97M-V_bond_orders": [0.26, 0.2, 0.2, 0.19, 0.18, 0.15]}], "ωB97M-V_charges_e": {"Pb": 1.35, "H₂O, on average": 0.11}, "most_positive_proton": {"on": "O", "ωB97M-V_charge_e": 0.43, "B3LYP-D4_bond_length_Å": 0.972}, "ωB97M-V_levels_eV": {"highest filled": -10.929, "lowest empty": 0.47}, "ωB97M-V_dipole_D": 7.43, "ωB97M-V_SMD_solvation_energy_kJ_per_mol": -942.1, "CCSD_T1_diagnostic": 0.0107, "B3LYP-D4_zero_point_energy_kJ_per_mol": 370.8, "symmetry_number": 5, "searched": {"relaxations by the learned potential": 264, "constitutions ranked by DFT": 13, "forms that DFT began to relax": 8}, "other_forms": [{"form": "[Pb(H₂O)₅]²⁺", "spin": "singlet", "shape": "square pyramidal", "donors": {"H₂O": 5}, "free_energy_above_it_with_no_outer_waters_kJ_per_mol": {"ωB97M-V": -4.6, "PBE0-D3(BJ)": -6.3, "r²SCAN-D4": -2.1, "LC-ωPBE-D3(BJ)": -7.9}}, {"form": "[Pb(H₂O)₄]²⁺", "spin": "singlet", "shape": "seesaw", "donors": {"H₂O": 4}, "free_energy_above_it_with_no_outer_waters_kJ_per_mol": {"ωB97M-V": -4.3, "PBE0-D3(BJ)": -5.6, "r²SCAN-D4": 0.9, "LC-ωPBE-D3(BJ)": -10.1}}, {"form": "[Pb(H₂O)₃]²⁺", "spin": "singlet", "shape": "trigonal pyramidal", "donors": {"H₂O": 3}, "free_energy_above_it_with_no_outer_waters_kJ_per_mol": {"ωB97M-V": -1.7, "PBE0-D3(BJ)": -2.8, "r²SCAN-D4": 7.3, "LC-ωPBE-D3(BJ)": -9.8}}], "forms_compared_with_outer_waters": {"about": "Each is from its own search, and as DFT left it. Their free energies are by ωB97M-V and the learned potential's vibrations, and are unsure by about 10 kJ/mol. ", "forms": [{"form": "[Pb(H₂O)₆]²⁺", "spin": "singlet", "shape": "pentagonal pyramidal", "donors": {"H₂O": 6}, "free_energy_kJ_per_mol": 0}, {"form": "[Pb(H₂O)₅]²⁺", "spin": "singlet", "shape": "square pyramidal", "donors": {"H₂O": 5}, "free_energy_kJ_per_mol": 2}, {"form": "[Pb(H₂O)₇]²⁺", "spin": "singlet", "shape": "pentagonal bipyramidal", "donors": {"H₂O": 7}, "free_energy_kJ_per_mol": 9}]}, "its_clusters_with_outer_waters": [{"hydrogen_bonds_given_to_the_outer_waters": 11, "hydrogen_bonds_taken_from_them": 6, "ωB97M-V_charge_on_them_e": 0.38, "B3LYP-D4_bonds_to_the_centre_Å": {"H₂O": [2.484, 2.65, 2.679, 2.708, 2.711, 2.745]}, "ωB97M-V_chemical_potential_less_that_with_no_outer_waters_kJ_per_mol": 3.3}, {"its_form_in_this_cluster": {"form": "[Pb(H₂O)₅]²⁺", "spin": "singlet", "shape": "square pyramidal", "donors": {"H₂O": 5}}, "hydrogen_bonds_given_to_the_outer_waters": 10, "hydrogen_bonds_taken_from_them": 4, "ωB97M-V_charge_on_them_e": 0.47, "B3LYP-D4_bonds_to_the_centre_Å": {"H₂O": [2.477, 2.546, 2.612, 2.627, 2.678]}, "ωB97M-V_chemical_potential_less_that_with_no_outer_waters_kJ_per_mol": 5.2}]}, {"species": "C₂H₃N₃", "spin": "singlet", "the_ligands'_movable_protons_are_on": {"ring N (like atom 1)": 1}, "most_positive_proton": {"on": "N", "ωB97M-V_charge_e": 0.378, "B3LYP-D4_bond_length_Å": 1.02}, "ωB97M-V_most_negative_donor's_charge_e": -0.51, "ωB97M-V_levels_eV": {"highest filled": -10.079, "lowest empty": 1.347}, "ωB97M-V_dipole_D": 4.02, "ωB97M-V_SMD_solvation_energy_kJ_per_mol": -46.5, "CCSD_T1_diagnostic": 0.0138, "B3LYP-D4_zero_point_energy_kJ_per_mol": 157.5, "symmetry_number": 1, "searched": {"relaxations by the learned potential": 132, "constitutions ranked by DFT": 2, "forms that DFT began to relax": 2}, "its_clusters_with_outer_waters": [{"hydrogen_bonds_given_to_the_outer_waters": 1, "hydrogen_bonds_taken_from_them": 3, "ωB97M-V_charge_on_them_e": -0.1, "ωB97M-V_chemical_potential_less_that_with_no_outer_waters_kJ_per_mol": 20.5}, {"hydrogen_bonds_given_to_the_outer_waters": 1, "hydrogen_bonds_taken_from_them": 3, "ωB97M-V_charge_on_them_e": -0.1, "ωB97M-V_chemical_potential_less_that_with_no_outer_waters_kJ_per_mol": 21.4}, {"hydrogen_bonds_given_to_the_outer_waters": 1, "hydrogen_bonds_taken_from_them": 2, "ωB97M-V_charge_on_them_e": -0.1, "ωB97M-V_chemical_potential_less_that_with_no_outer_waters_kJ_per_mol": 20.8}]}, {"species": "[Pb(C₂H₃N₃)(H₂O)₅]²⁺", "spin": "singlet", "coordination_number": 6, "shape": "distorted pentagonal pyramidal", "bonds_to_the_centre": [{"donor": "ring N (like atom 3) of C₂H₃N₃", "B3LYP-D4_lengths_Å": [2.461], "ωB97M-V_bond_orders": [0.38]}, {"donor": "H₂O", "B3LYP-D4_lengths_Å": [2.654, 2.68, 2.68, 2.683, 2.716], "ωB97M-V_bond_orders": [0.19, 0.18, 0.18, 0.18, 0.17]}], "ωB97M-V_charges_e": {"Pb": 1.28, "C₂H₃N₃": 0.22, "H₂O, on average": 0.1}, "the_ligands'_movable_protons_are_on": {"ring N (like atom 1)": 1}, "most_positive_proton": {"on": "O", "ωB97M-V_charge_e": 0.423, "B3LYP-D4_bond_length_Å": 0.971}, "ωB97M-V_levels_eV": {"highest filled": -10.577, "lowest empty": 0.497}, "ωB97M-V_dipole_D": 5.82, "ωB97M-V_SMD_solvation_energy_kJ_per_mol": -852.4, "CCSD_T1_diagnostic": 0.0125, "B3LYP-D4_zero_point_energy_kJ_per_mol": 469.8, "symmetry_number": 5, "searched": {"relaxations by the learned potential": 528, "constitutions ranked by DFT": 79, "forms that DFT began to relax": 14}, "other_forms": [{"form": "[Pb(C₂H₃N₃)(H₂O)₄]²⁺", "spin": "singlet", "shape": "square pyramidal", "donors": {"ring N (like atom 3) of C₂H₃N₃": 1, "H₂O": 4}, "the_ligands'_movable_protons_are_on": {"ring N (like atom 1)": 1}, "free_energy_above_it_with_no_outer_waters_kJ_per_mol": {"ωB97M-V": -5.9, "PBE0-D3(BJ)": -8.9, "r²SCAN-D4": -4.7, "LC-ωPBE-D3(BJ)": -9.8}}, {"form": "[Pb(C₂H₃N₃)(H₂O)₃]²⁺", "spin": "singlet", "shape": "seesaw", "donors": {"ring N (like atom 1) of C₂H₃N₃": 1, "H₂O": 3}, "the_ligands'_movable_protons_are_on": {"ring N (like atom 3)": 1}, "free_energy_above_it_with_no_outer_waters_kJ_per_mol": {"ωB97M-V": -6.7, "PBE0-D3(BJ)": -10.6, "r²SCAN-D4": -4.9, "LC-ωPBE-D3(BJ)": -12.7}}], "B3LYP-D4_harmonic_wavenumbers_cm⁻¹": "56i 16 35 48 55 62 62 68 78 83 89 102 124 130 138 142 151 158 163 164 173 189 220 307 312 321 363 368 374 382 403 414 507 642 680 703 899 907 988 1008 1080 1159 1192 1284 1334 1424 1510 1564 1564 1566 1569 1579 1582 3280 3293 3581 3727 3749 3756 3756 3758 3821 3830 3835 3837 3838", "B3LYP-D4_atoms_Å": "Pb 0.000 0.000 0.000; C 3.126 -0.923 1.190; N 2.351 -0.723 0.085; C 3.147 -1.015 -0.941; N 4.339 -1.372 -0.456; N 4.348 -1.321 0.894; H 2.774 -0.767 2.208; H 2.898 -0.978 -1.999; O -0.004 -2.046 -1.690; O 1.438 2.299 0.144; O 0.914 0.919 -2.350; O 0.504 0.495 2.586; O -0.055 -2.341 1.304; H -0.159 -2.818 -1.121; H 0.591 -2.378 2.027; H 2.187 2.199 0.753; H 1.285 1.756 -2.020; H 0.136 1.352 2.853; H -0.913 -2.491 1.732; H -0.767 -2.022 -2.289; H 5.169 -1.652 -0.980; H 0.921 3.035 0.508; H 0.187 1.180 -2.937; H 0.049 -0.156 3.145", "forms_compared_with_outer_waters": {"about": "Each is from its own search, and as DFT left it. Their free energies are by ωB97M-V and the learned potential's vibrations, and are unsure by about 10 kJ/mol. ", "forms": [{"form": "[Pb(C₂H₃N₃)(H₂O)₅]²⁺", "spin": "singlet", "shape": "pentagonal pyramidal", "donors": {"ring N (like atom 3) of C₂H₃N₃": 1, "H₂O": 5}, "the_ligands'_movable_protons_are_on": {"ring N (like atom 1)": 1}, "free_energy_kJ_per_mol": 0}, {"form": "[Pb(C₂H₃N₃)(H₂O)₄]²⁺", "spin": "singlet", "shape": "square pyramidal", "donors": {"ring N (like atom 3) of C₂H₃N₃": 1, "H₂O": 4}, "the_ligands'_movable_protons_are_on": {"ring N (like atom 1)": 1}, "free_energy_kJ_per_mol": 9}]}, "its_clusters_with_outer_waters": [{"hydrogen_bonds_given_to_the_outer_waters": 9, "hydrogen_bonds_taken_from_them": 1, "ωB97M-V_charge_on_them_e": 0.5, "B3LYP-D4_bonds_to_the_centre_Å": {"ring N (like atom 3) of C₂H₃N₃": [2.459], "H₂O": [2.622, 2.657, 2.658, 2.724, 2.781]}, "ωB97M-V_chemical_potential_less_that_with_no_outer_waters_kJ_per_mol": -7.6}], "the_first_cluster's_B3LYP-D4_atoms_Å": "Pb 0.000 0.000 0.000; C 3.307 0.867 0.639; N 2.458 -0.012 0.045; C 3.250 -0.979 -0.423; N 4.511 -0.684 -0.118; N 4.569 0.488 0.552; H 2.988 1.780 1.138; H 2.939 -1.869 -0.963; O 0.401 -1.607 -2.032; O 0.095 2.688 0.706; O 0.544 1.462 -2.151; O 0.724 0.356 2.601; O 0.514 -2.379 1.069; H 0.742 -2.486 -1.747; H 1.248 -2.274 1.710; H -0.740 3.073 0.399; H 1.119 2.205 -1.867; H -0.058 0.299 3.171; H 0.835 -3.017 0.392; H 1.099 -1.222 -2.605; H 5.383 -1.206 -0.360; H 0.782 3.098 0.135; H 1.107 0.922 -2.751; H 1.302 -0.394 2.880; O 8.174 -1.720 1.619; H 9.132 -1.822 1.728; H 7.751 -2.422 2.181; O 2.234 -0.218 -3.584; H 2.185 -0.204 -4.552; H 3.071 0.261 -3.343; O 1.282 -4.011 -1.018; H 2.214 -4.258 -1.120; H 0.756 -4.831 -1.191; O 2.330 -1.817 3.133; H 3.290 -1.638 3.298; H 2.040 -2.341 3.895; O 6.562 0.392 2.547; H 7.225 -0.244 2.198; H 5.958 0.569 1.789; O 6.946 -1.812 -0.778; H 6.999 -2.701 -1.161; H 7.484 -1.832 0.057; O 4.972 -1.425 3.791; H 4.976 -1.253 4.746; H 5.525 -0.700 3.390; O 4.356 1.292 -2.878; H 5.262 0.949 -2.677; H 4.101 1.813 -2.101; O -0.306 -6.181 -1.467; H -0.194 -6.579 -2.346; H -0.161 -6.915 -0.848; O 6.756 -3.445 3.162; H 6.304 -4.133 2.651; H 6.049 -2.804 3.419; O 2.054 3.571 -1.077; H 2.018 4.452 -1.482; H 2.976 3.454 -0.799; O 6.910 0.445 -2.373; H 7.436 0.315 -3.176; H 7.005 -0.391 -1.861"}], "run_times": ["a search by a learned potential (OrbMol-v2, with a cheap continuum), with single points by B3LYP-D4 in C-PCM water in PySCF, 4 runs (3 to 25 atoms): 18 to 446 s each on 8 vCPUs (AMD EPYC).", "relaxation of the likeliest forms by B3LYP-D4 in C-PCM water, in PySCF, 12 runs (13 to 27 atoms): 137 to 1,159 s each on 8 vCPUs (AMD EPYC, Intel Xeon).", "a search by a learned potential (OrbMol-v2, with a cheap continuum), with single points and forces by B3LYP-D4 in C-PCM water in PySCF, 3 runs (22 to 27 atoms): 365 to 777 s each on 8 vCPUs (AMD EPYC).", "relaxation of the likeliest forms by B3LYP-D4 in C-PCM water, in PySCF, 3 runs (3 to 8 atoms): 17 to 44 s each on 4 vCPUs (AMD EPYC, Intel Xeon).", "vibrations by B3LYP-D4 in C-PCM water, in PySCF, 7 runs (3 to 13 atoms): 5 to 364 s each on 4 vCPUs (AMD EPYC, Intel Xeon).", "def2-TZVPD single points in PySCF, in four functionals in SMD water, and in ωB97M-V also in C-PCM and a vacuum, 33 runs (3 to 25 atoms): 11 to 915 s each on 4 vCPUs (AMD EPYC, Intel Xeon).", "vibrations by B3LYP-D4 in C-PCM water, in PySCF, 13 runs (16 to 25 atoms): 146 to 900 s each on 16 vCPUs (AMD EPYC, Intel Xeon).", "a search for forms with more bound waters by a learned potential (OrbMol-v2, with a cheap continuum), with single points by B3LYP-D4 in C-PCM water in PySCF, 3 runs (22 to 27 atoms): 79 to 171 s each on 8 vCPUs (AMD EPYC, Intel Xeon).", "a search of outer waters by a learned potential (OrbMol-v2, with a cheap continuum), 18 runs (44 to 63 atoms): 512 to 1,924 s each on 32 vCPUs (AMD EPYC, Intel Xeon).", "relaxation with outer waters by B3LYP-D4 in C-PCM water, in PySCF, 17 runs (44 to 61 atoms): 395 to 1,998 s each on 16 vCPUs (AMD EPYC, Intel Xeon).", "def2-TZVPD single points in PySCF, in three functionals in SMD water, 9 runs (44 to 55 atoms): 509 to 1,083 s each on 16 vCPUs (AMD EPYC, Intel Xeon).", "def2-TZVPD single points in PySCF, in three functionals in SMD water, 9 runs (54 to 63 atoms): 564 to 1,120 s each on 32 vCPUs (AMD EPYC).", "vibrations with outer waters by B3LYP-D4 in C-PCM water, in PySCF, 16 runs (44 to 61 atoms): 1,163 to 2,969 s each on 32 vCPUs (AMD EPYC, Intel Xeon).", "relaxation with outer waters by B3LYP-D4 in C-PCM water, in PySCF (63 atoms): 1,362 s on 32 vCPUs (AMD EPYC).", "a search by a learned potential (OrbMol-v2, with a cheap continuum), with single points by B3LYP-D4 in C-PCM water in PySCF, 3 runs (8 to 27 atoms): 48 to 363 s each on 16 vCPUs (Intel Xeon).", "a search by a learned potential (OrbMol-v2, with a cheap continuum), with single points and forces by B3LYP-D4 in C-PCM water in PySCF, 3 runs (25 to 27 atoms): 257 to 795 s each on 16 vCPUs (AMD EPYC)."]}